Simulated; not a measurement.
{"formula": "ScHf2In3", "space_group": "P4/mmm", "property": "Bader charges", "method": {"name": "r²SCAN, with Bader's analysis of the density", "program": "our DFT code", "known_error": "In our tests on over 100 crystals, our DFT code's and VASP's mean charges of an element differed by 0.01 e in the median, and by about 0.3 e at most, in perchlorates, where our DFT code's match a calculation with all the electrons."}, "notes": ["Sites are numbered by element in the order of the structure's list, and are given only where an element's atoms differ by 0.05 e or more.", "A Bader charge is not an oxidation state: in a salt it's usually smaller, and in an alloy it also counts how the atoms share the space.", "Our own script averages the atoms' charges, and gives any maximum of the density on a bond between two like atoms of a non-metal or metalloid to those atoms.", "Electrons between the atoms, as in an electride, count as an atom's unless the density has a maximum there.", "The values leave out spin–orbit coupling.", "The remaining notes are on the crystal's structure and ground state.", "r²SCAN can give a metal moments that are too large, or that the real one lacks, and can choose the wrong order."], "caution": "The crystal's structure or ground state is in some doubt; see the notes after the results.", "values": {"mean_charges_e": {"Sc": 1.21, "Hf": 0.8, "In": -0.93}, "charges_of_unlike_sites_e": {"In1": -0.81, "In2": -0.99}, "mean_basin_volumes_Å3": {"Sc": 13.9, "Hf": 18.7, "In": 26.1}}, "structure": {"cell": {"a": 3.123, "c": 13.28}, "sites": [["Sc", "1a", 0, 0, 0], ["Hf", "2g", 0, 0, 0.3355], ["In", "1d", 0.5, 0.5, 0.5], ["In", "2h", 0.5, 0.5, 0.1683]], "relaxed_in": "r²SCAN", "starting_structure": "a calculated one from the Alexandria database"}, "ground_state": {"method": "r²SCAN", "program": "our DFT code", "energy_above_hull_meV_per_atom": 1, "magnetic_order": "antiferromagnetic", "kind_of_order_is_decided_in_this_method": false}, "notes_on_the_results": {"notes": ["The remaining notes are on the crystal's structure and ground state.", "The magnetic order is undecided, since the lowest states are too close to rank with confidence."]}, "run_times": {"this_property": ["Our DFT code, r²SCAN single point with Bader charges (12 atoms, 512 k-points, spin-polarised): 33 s on 16 vCPUs (AMD EPYC)."]}}